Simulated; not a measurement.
{"formula": "Pb2(CO3)Cl2", "space_group": "P4/mbm", "property": "relaxed structure and formation energy", "method": {"name": "r²SCAN", "program": "dft", "known_error": "On oxides and halides in our tests, it missed measured formation enthalpies by 0.07 eV per atom and volumes by 1% on average. Its competing phases and elements may have used one too. Put on one zero, their energies agreed within 0.13 meV per atom in nine of ten, but about one magnetic run in fifty ended in another state."}, "notes": ["A learned potential took the relaxation's first steps, and DFT finished it. No distortion of lower symmetry was looked for, except any that an order of spins or orbitals brings, so the crystal may be unstable against one.", "The values with spin–orbit coupling rest on a further run, with no atom moved. All the others leave it out. In our tests on four compounds of Pb, formation energies lay 0.12 eV per atom below measured enthalpies on average without the coupling, and 0.03 below with it.", "The hull is built from a list of measured and predicted phases of these elements, in the same method. Most of those were relaxed by a learned potential and then loosely by DFT, which in a few left the potential's cell as it was.", "Without spin–orbit coupling, which lowers free atoms of Tl, Pb, Bi and Po, the cohesive energy is too high.", "A label such as O1 counts that element's sites, in the structure's order.", "The formation energy is relative to fcc Pb, graphite, O₂ molecules and Cl₂ molecules.", "The gap in r²SCAN is typically 20 to 30% too narrow, by our tests.", "With spin–orbit coupling a gap in r²SCAN is usually too narrow, so it needn't be nearer the real one than the gap without."], "structure": {"cell": {"a": 8.156, "c": 8.936}, "sites": [["Pb", "8k", 0.1656, 0.6656, 0.2587], ["C", "4g", 0.3222, 0.8222, 0], ["O", "4g", 0.2093, 0.7093, 0], ["O", "8k", 0.3725, 0.8725, 0.1276], ["Cl", "4e", 0, 0, 0.2412], ["Cl", "4h", 0.3516, 0.8516, 0.5]], "relaxed_in": "r²SCAN", "before_relaxation": {"source": "a measured one from the Crystallography Open Database", "space_group": "P4/mbm", "cell": {"a": 8.16, "c": 8.883}, "sites": [["Pb", "8k", 0.1659, 0.6659, 0.2594], ["C", "4g", 0.3257, 0.8257, 0], ["O", "4g", 0.211, 0.711, 0], ["O", "8k", 0.3726, 0.8726, 0.1269], ["Cl", "4e", 0, 0, 0.2428], ["Cl", "4h", 0.3521, 0.8521, 0.5]]}}, "values": {"formation_energy_eV_per_atom": -1.471, "energy_above_hull_meV_per_atom": 0, "cohesive_energy_eV_per_atom": 4.52, "band_gap_eV": 3.76, "gap_is_direct": true, "least_direct_gap_eV": 3.76, "density_g_per_cm3": 6.09, "volume_Å3_per_atom": 18.58, "magnetic_order": "none", "formation_energy_with_spin_orbit_eV_per_atom": -1.386, "band_gap_with_spin_orbit_eV": 3.24, "least_direct_gap_with_spin_orbit_eV": 3.24, "dimensions_of_bonding": 3, "is_polar": false, "nearest_neighbours_Å": {"C–O": 1.28, "Pb–O": 2.37, "Pb–Cl": 3.04}, "neighbours": {"Pb": "4 O (1 at 2.37, 1 at 2.66 and 2 at 2.68 Å) and 5 Cl (1 at 3.04, 2 at 3.05 and 2 at 3.35 Å)", "C": "3 O (2 at 1.28 and 1 at 1.30 Å)", "O1": "1 C at 1.30 Å and 2 Pb at 2.37 Å", "O2": "1 C at 1.28 Å and 3 Pb (1 at 2.66 and 2 at 2.68 Å)", "Cl1": "4 Pb at 3.05 Å", "Cl2": "6 Pb (2 at 3.04 and 4 at 3.35 Å)"}, "shortest_distances_of_other_pairs_Å": {"Pb–C": 2.93, "Pb–Pb": 3.82}, "lowest_mixture_of_other_formulas": [{"formula": "PbCO3", "space_group": "Pnma", "share_of_atoms": 0.625, "formation_energy_eV_per_atom": -1.494, "structure_is_from": "the Materials Project"}, {"formula": "PbCl2", "space_group": "Pnma", "share_of_atoms": 0.375, "formation_energy_eV_per_atom": -1.399, "structure_is_from": "the Materials Project"}], "energy_above_that_mixture_meV_per_atom": -13}, "measured": ["Measured at an unlisted temperature: a = 8.160 Å and c = 8.883 Å (Tschermaks Mineralogische und Petrographische Mitteilungen 21, 101, 1974; COD 9009573). The relaxed volume is 0.5% larger. In the measured cell, the relaxed fractional coordinates put every atom within 0.04 Å of its measured place.", "The measured refractive index is 2.143, for visible light polarised along c (quoted by Fleischer et al., U.S. Geological Survey Bulletin 1627, 1984).", "The measured refractive index is 2.116, for visible light polarised in the basal plane (quoted by Fleischer et al., U.S. Geological Survey Bulletin 1627, 1984).", "Measured: density 6.2 g/cm³ (phosgenite).", "Measured: density 6.13 g/cm³ (phosgenite).", "Measured: density 6.133 g/cm³ (phosgenite).", "Measured: volume 18.48 Å³/atom (diffraction)."], "notes_on_the_results": {"notes": ["Through its 4 O and 5 Cl, Pb shares faces with 6 Pb, edges with 1 Pb and 1 C, and corners with 7 Pb and 2 C. Through its 3 O, C shares edges with 2 Pb, and corners with 4 Pb.", "Learned potentials relaxed some other structures of this formula and put them higher, and DFT didn't calculate them. The nearest is in space group P1, and is estimated to lie about 60 meV per atom higher.", "The relaxed crystal is itself among the listed phases, one from the Materials Project, and the Materials Project or the COD lists a sample in its space group.", "No moments survive from a start with parallel spins.", "The band gap is direct, at Γ."]}, "run_times": {"relaxation_and_ground_state": ["The learned potential PET-MAD, first guess at the structure, which DFT may not use (32 atoms): 13 s on 4 vCPUs (AMD EPYC).", "r²SCAN single point, 2 runs (32 atoms, 3×3×3 k-mesh): 17 s and 25 s (spin-polarised) on 4 vCPUs (AMD EPYC).", "r²SCAN relaxation, 2 runs (32 atoms): 12 s (3×3×3 k-mesh, 5 steps) and 15 s (5×5×5 k-mesh, 2 steps) on 16 vCPUs (AMD EPYC).", "r²SCAN single point with band energies, 2 runs (32 atoms, 3×3×3 k-mesh): 13 s (bands at 20 k-points) and 16 s (bands at 52 k-points) on 16 vCPUs (AMD EPYC).", "r²SCAN+SOC single point with band energies, 2 runs (32 atoms, 3×3×3 k-mesh): 28 s (with a search for the band edges over many further k-points) and 29 s (bands at 10 k-points) on 16 vCPUs (AMD EPYC).", "Together these used 34 vCPU-minutes."]}}